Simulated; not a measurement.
{"material": "amorphous Ni₅₀Si₃₂Co₁₈", "nominal_atomic_percent": {"Co": 18.0, "Ni": 50.0, "Si": 32.0}, "how_its_cells_were_made": "The learned potential PET-OMat-S 1.0 cooled 6 melts of about 100 atoms (starting temperature 1800 to 2000 K) at 20 to 58 K/ps, with its pressure corrected to DFT's, to 45% of their starting temperature, and then to 300 K in a few ps. VASP, in r²SCAN at one k-point, with collinear spin from a ferromagnetic start, then relaxed each glass's atoms and volume at 0 K. So fast a quench leaves more disorder than a real glass has, and the composition may really crystallise or unmix.", "cell": "Number 5 of 6. One cell's values scatter about the glass's.", "atoms_in_the_cell": {"Co": 18, "Ni": 50, "Si": 32}, "structure": {"method": "A learned potential's quench, relaxed in r²SCAN by VASP.", "cubic_cell_side_angstrom": 10.307, "positions_angstrom": {"Co": [[9.32, 3.19, 1.08], [9.11, 8.22, 9.14], [7.87, 6.75, 7.51], [4.58, 8.81, 0.59], [6.09, 3.88, 4.2], [7.94, 1.2, 1.97], [4.27, 4.99, 8.58], [0.35, 8.92, 2.02], [8.67, 2.35, 7.61], [1.08, 1.85, 4.77], [3.29, 1.14, 3.55], [0.88, 9.75, 5.75], [4.89, 2.48, 9.28], [10.26, 1.05, 1.31], [1.88, 2.55, 2.15], [3.93, 7.22, 2.68], [3.9, 6.42, 0.26], [6.79, 8.66, 9.88]], "Ni": [[7.51, 4.94, 1.0], [6.56, 9.36, 1.9], [4.17, 6.57, 6.63], [10.06, 4.03, 9.26], [2.71, 5.85, 4.61], [2.34, 8.85, 3.67], [9.52, 3.37, 5.36], [8.43, 4.15, 3.27], [0.21, 6.25, 8.17], [8.36, 8.35, 3.26], [9.88, 7.71, 6.4], [9.64, 10.21, 7.7], [6.75, 0.64, 6.35], [0.52, 6.98, 0.23], [5.93, 8.11, 3.92], [7.7, 1.99, 4.46], [4.28, 4.12, 6.08], [4.25, 2.0, 1.36], [4.83, 10.11, 5.06], [2.51, 0.09, 1.27], [7.22, 2.61, 0.06], [1.2, 6.71, 2.76], [0.43, 5.4, 5.79], [0.51, 9.86, 9.91], [2.77, 9.14, 9.44], [3.34, 4.01, 0.48], [2.28, 4.99, 7.2], [9.39, 6.28, 4.14], [0.75, 4.32, 3.54], [1.7, 2.45, 9.97], [8.22, 7.27, 1.1], [3.61, 3.54, 3.69], [6.29, 6.36, 9.52], [7.28, 4.29, 8.66], [5.25, 10.09, 8.61], [7.75, 5.03, 5.53], [9.46, 0.2, 3.79], [8.21, 0.49, 9.6], [5.08, 4.98, 2.14], [0.81, 2.93, 7.23], [3.21, 8.99, 6.9], [4.42, 1.42, 7.1], [1.9, 0.78, 7.95], [2.54, 7.02, 8.5], [5.91, 8.39, 6.54], [7.04, 6.12, 3.22], [0.99, 4.58, 1.06], [8.39, 9.34, 5.68], [6.53, 3.15, 6.52], [5.69, 1.29, 3.1]], "Si": [[1.8, 7.17, 6.28], [2.79, 5.17, 2.34], [6.05, 5.42, 7.09], [8.71, 5.95, 9.58], [0.99, 8.7, 8.01], [2.35, 8.08, 1.21], [9.52, 1.17, 5.89], [5.55, 4.31, 0.04], [7.11, 10.14, 4.02], [1.24, 0.41, 3.1], [4.36, 9.65, 2.71], [5.98, 0.68, 0.41], [7.53, 9.29, 7.82], [9.15, 4.61, 7.26], [2.76, 0.67, 5.74], [2.01, 3.74, 5.36], [1.88, 5.09, 9.43], [4.97, 2.13, 5.07], [5.01, 5.8, 4.41], [8.78, 9.45, 1.0], [4.71, 7.8, 8.6], [3.43, 0.91, 9.7], [9.78, 2.38, 3.2], [5.95, 7.09, 1.46], [6.63, 3.16, 2.18], [0.11, 8.3, 4.22], [3.95, 7.98, 4.94], [9.57, 5.7, 1.97], [3.04, 2.99, 8.01], [6.66, 1.72, 8.29], [10.14, 1.67, 9.15], [7.59, 7.24, 5.25]]}}, "density": {"method": "The volume that VASP's r²SCAN gave after the learned potential's quench.", "known_error": "Against 31 measured amorphous metals it was 3% high on average, and its root-mean-square error in a change was 9%.", "g_per_cm3": 7.42}}